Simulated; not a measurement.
{"formula": "ScVO4", "space_group": "P2/c", "property": "Bader charges", "method": {"name": "r²SCAN, with Bader's analysis of the density", "program": "our DFT code", "known_error": "In our tests on over 100 crystals, our DFT code's and VASP's mean charges of an element differed by 0.01 e in the median, and by about 0.3 e at most, in perchlorates, where our DFT code's match a calculation with all the electrons."}, "notes": ["Sites are numbered by element in the order of the structure's list, and are given only where an element's atoms differ by 0.05 e or more.", "A Bader charge is not an oxidation state: in a salt it's usually smaller, and in an alloy it also counts how the atoms share the space.", "Our own script averages the atoms' charges, and gives any maximum of the density on a bond between two like atoms of a non-metal or metalloid to those atoms.", "The remaining notes are on the crystal's structure and ground state.", "In our tests on thirteen oxides of pentavalent V, the gap in r²SCAN was from 13% narrower than the measured one to 30% wider, and more often wider."], "values": {"mean_charges_e": {"Sc": 2.15, "V": 2.35, "O": -1.13}, "charges_of_unlike_sites_e": {"O1": -1.06, "O2": -1.2}, "mean_basin_volumes_Å3": {"Sc": 8.3, "V": 6.3, "O": 11.6}}, "structure": {"cell": {"a": 4.75, "b": 5.249, "c": 4.947, "beta": 96.97}, "sites": [["Sc", "2e", 0, 0.2473, 0.25], ["V", "2f", 0.5, 0.6972, 0.25], ["O", "4g", 0.2512, 0.0971, 0.5981], ["O", "4g", 0.2653, 0.4215, -0.0023]], "relaxed_in": "r²SCAN", "starting_structure": "a calculated one from the Open Quantum Materials Database"}, "ground_state": {"method": "r²SCAN", "program": "our DFT code", "energy_above_hull_meV_per_atom": 57, "magnetic_order": "none"}, "notes_on_the_results": {"notes": ["The remaining notes are on the crystal's structure and ground state.", "The crystal lies 57 meV per atom above another structure of this formula, a measured one (COD 4501809) in space group I4_1/amd."]}, "run_times": {"this_property": ["Our DFT code, r²SCAN single point with Bader charges (12 atoms, 300 k-points): 23 s on 4 vCPUs (AMD EPYC)."]}}